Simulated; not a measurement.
{"material": "amorphous SiO₂/largely crystalline HfO₂ with an oxide layer of 75% Ti and 25% Yb", "family": "dipole layers between amorphous silica and largely crystalline hafnia", "design": {"dopant": "Ti", "codopant": "Yb", "share": 25}, "added_cations_1e14_per_cm2": {"Ti": 5.44, "Yb": 1.81}, "method": "Learned potentials made this structure. NEP89 quenched the two films, and PET-MAD relaxed them, and then, with every mass set to 25 u, melted the middle of the stack at 5000 K, held it at 3200 K for 4.5 ps, cooled it to 1400 K in 9 ps and then to 100 K, and relaxed it. r²SCAN in VASP at 420 eV (PAW, Γ point, dipole correction) then relaxed it for up to 12 steps, towards 0.12 eV/Å. Atoms tagged 0 stayed where the potentials put them, and those tagged 2 moved as one body. A threshold shift is the vacuum step of a blank, which is the same stack with a layer of HfO₂, less this stack's. The learned potential is poor for open 4f shells, so it melted Lu in place of Yb, and only the DFT relaxation tells the two apart. There Yb is trivalent, with its 4f electrons held in the core, so their levels are left out of the gap. Our DFT code has no PAW file of Eu, Gd or Yb with 4f in the core, so VASP calculated these cells. The undoped ones are our DFT code's.", "check_against_measurements": "This method missed its check: for six elements, differences between mean shifts were 0.32 V off, where 0.25 was allowed and predicting no change gives 0.44. That supports a large change's direction, and not its size. The other quantities are unchecked. Measured with Ti alone, in other stacks: about +0.25 V for 1 nm of its oxide (Maeng et al., Applied Physics Letters 96, 082905, 2010). No measured shift was compared for Yb.", "limits": "There is no silicon channel, gate metal or fixed charge, and the layer was put at the interface by hand. The potentials have no explicit long-range electrostatics. PET-MAD's energies favour large dipoles more than r²SCAN's do, so it probably exaggerates differences between layers. The slab's free faces can set its gap. The melt's height is fixed by an assumed volume for each oxide, which the added thickness mostly repeats.", "note": "This is one small glass. Its step scatters from glass to glass by 0.6 to 1.2 V, depending on the layer, so only the mean of many is a prediction. A state's shares are of its weight inside VASP's PAW spheres, and another division would give other shares.", "zero_of_the_shifts": "The blank only adds HfO₂ to HfO₂, which should shift nothing, yet its vacuum step lies 0.26 ± 0.05 V from that of the stack with no layer, for an unknown cause. So the zero of these shifts is unsure by about that much, and those from the blank were mostly more negative than the measured ones. This layer's mean shift is negative from the blank and positive from the stack with no layer, so the calculation doesn't show which way it moves a threshold.", "threshold_shift_of_all_cells_V": {"mean": -0.087, "standard_error": 0.07, "cells": 126, "mean_from_the_stack_with_no_layer": 0.182}, "r2SCAN": {"vacuum_step_hafnia_less_silica_eV": -1.693, "slab_gap_eV": 2.758, "highest_filled_state_shares": {"Si": 0.01, "O": 0.94, "Hf": 0.01, "Ti": 0.02, "Yb": 0.02}, "lowest_empty_state_shares": {"Si": 0.0, "O": 0.09, "Hf": 0.03, "Ti": 0.88, "Yb": 0.0}, "threshold_shift_V": -0.399, "largest_force_left_eV_per_angstrom": 0.155, "dopants": {"Ti": {"effective_coordination_number": 4.58, "oxygen_bond_angstrom": 1.919, "share_of_its_oxygens_on_Si": 0.35, "share_of_its_oxygens_on_Hf": 0.58}, "Yb": {"effective_coordination_number": 4.47, "oxygen_bond_angstrom": 2.182, "share_of_its_oxygens_on_Si": 0.8, "share_of_its_oxygens_on_Hf": 0.0}}, "Si_O_Si_bridges": 40, "oxygens_on_one_Si": 16, "O_O_bonds": 0}, "structure_from_the_learned_potentials": {"cell_angstrom": [10.5, 10.5, 29.0], "elements": "Si O Si Si Si O O O O Si O O Si O O O O O Si O O Si O O Si Si O Si O Si O O O O Si O O Si O Si O O O Si Si O Si Si Si O Si O O O Si O O O O O O O O Si O O O O O Si O O O Hf Hf Hf Hf Hf Hf O Hf O Hf O O O O O Hf Hf O O O O Hf O O O Hf O O O O O Hf O O O O Hf Hf Hf Hf O O O O O O O O Hf O Hf O O O Hf O O O O Hf O O O O Hf O Hf O O Hf O Ti Ti O O O Yb Ti O O Ti O O O Ti O Ti O O Yb O O O O", "tags": "11110110001110111110001100100110001001000111100100111100011001000011011112122121111121212221122221111212121121221211221111211221112211222222122211111111111111111111111", "positions_angstrom": [[8.829, 10.115, 10.9], [7.212, 10.096, 11.244], [5.921, 9.196, 10.874], [2.154, 7.058, 9.48], [8.864, 7.868, 6.364], [9.221, 3.813, 14.358], [1.14, 5.77, 9.756], [5.533, 2.681, 6.702], [7.373, 4.471, 6.062], [2.384, 2.802, 8.917], [2.131, 9.202, 13.564], [9.433, 4.084, 10.205], [4.503, 4.7, 11.759], [10.433, 10.126, 8.592], [4.668, 10.008, 10.295], [8.794, 0.921, 9.871], [8.926, 8.574, 10.25], [3.321, 1.731, 9.717], [7.904, 7.598, 9.424], [9.747, 3.645, 5.413], [7.304, 3.575, 8.506], [9.928, 2.061, 5.793], [2.939, 4.982, 11.935], [7.669, 9.219, 13.641], [4.35, 5.27, 8.822], [6.373, 3.944, 7.212], [9.908, 10.459, 12.004], [0.784, 9.171, 7.58], [3.167, 4.187, 8.702], [0.487, 4.478, 10.519], [7.431, 3.18, 12.402], [6.188, 0.344, 5.683], [8.029, 0.079, 7.528], [1.421, 7.861, 8.266], [7.895, 4.296, 13.527], [2.064, 2.247, 7.454], [4.922, 0.519, 8.035], [6.118, 2.244, 12.035], [10.311, 8.581, 6.443], [8.949, 4.845, 6.194], [3.718, 6.763, 8.901], [3.618, 4.548, 14.557], [5.366, 8.862, 12.404], [8.486, 4.606, 9.046], [4.728, 0.963, 9.6], [1.906, 10.106, 6.897], [2.13, 1.106, 6.32], [6.234, 9.901, 13.463], [5.07, 1.144, 6.535], [5.334, 5.141, 7.553], [5.429, 8.208, 15.547], [2.406, 7.862, 10.827], [5.861, 1.802, 10.463], [7.916, 6.004, 9.634], [7.746, 10.481, 5.922], [3.649, 1.097, 5.737], [9.071, 6.394, 5.689], [5.071, 4.938, 10.26], [4.88, 3.245, 12.335], [9.815, 1.931, 7.422], [0.899, 1.515, 5.322], [4.174, 7.293, 14.985], [9.45, 4.824, 7.751], [9.256, 0.728, 8.361], [8.181, 7.773, 7.849], [7.981, 8.925, 5.483], [0.448, 4.669, 12.122], [10.246, 8.223, 14.079], [8.751, 1.072, 5.205], [1.314, 8.029, 14.401], [6.387, 8.009, 9.905], [1.193, 3.116, 9.939], [8.996, 6.134, 15.839], [7.007, 9.046, 23.365], [1.89, 1.791, 18.193], [8.757, 6.461, 22.267], [5.254, 1.21, 22.264], [1.647, 7.226, 18.45], [5.255, 6.459, 22.268], [6.048, 0.974, 13.066], [7.075, 5.01, 19.723], [5.434, 9.672, 14.868], [6.981, 10.161, 19.686], [0.047, 0.311, 15.19], [1.754, 10.34, 23.735], [5.287, 1.177, 20.091], [0.01, 5.053, 21.787], [1.477, 6.09, 20.069], [0.006, 9.048, 23.366], [1.755, 6.46, 22.271], [0.002, 10.302, 21.782], [0.046, 8.471, 18.146], [6.668, 4.333, 14.703], [3.504, 10.297, 21.78], [0.006, 3.796, 23.368], [7.007, 2.323, 21.976], [1.753, 2.646, 23.792], [5.346, 6.105, 20.007], [4.849, 6.662, 18.132], [1.676, 8.798, 19.958], [6.533, 7.119, 14.994], [8.757, 7.897, 23.793], [8.451, 8.862, 19.286], [5.255, 10.338, 23.737], [8.778, 7.28, 17.872], [0.007, 7.578, 21.976], [0.395, 3.152, 18.621], [8.73, 8.63, 16.313], [8.754, 10.339, 23.741], [3.537, 9.743, 19.725], [8.757, 1.21, 22.266], [3.506, 9.046, 23.364], [10.481, 9.892, 19.704], [1.755, 7.9, 23.795], [5.395, 9.034, 19.823], [3.454, 8.075, 18.496], [7.008, 10.296, 21.78], [3.505, 7.572, 21.979], [5.604, 8.236, 17.122], [6.19, 3.589, 18.57], [2.899, 5.814, 17.606], [2.955, 4.154, 16.416], [0.005, 2.33, 21.973], [8.899, 2.082, 18.464], [10.356, 5.867, 17.953], [7.006, 7.573, 21.977], [8.752, 5.088, 23.738], [8.437, 7.469, 14.269], [8.804, 6.183, 20.064], [7.084, 6.157, 18.041], [5.256, 2.646, 23.79], [3.502, 5.045, 21.785], [10.397, 4.814, 19.706], [5.43, 2.392, 16.527], [7.003, 5.047, 21.782], [3.505, 2.323, 21.977], [5.254, 5.087, 23.74], [3.504, 3.794, 23.368], [8.757, 2.647, 23.794], [1.753, 1.212, 22.262], [3.501, 3.115, 18.409], [5.256, 7.897, 23.791], [7.006, 3.794, 23.366], [1.755, 5.089, 23.747], [6.482, 3.768, 16.645], [4.987, 2.003, 18.423], [8.639, 3.602, 19.767], [8.14, 5.836, 13.101], [5.115, 5.895, 12.743], [0.901, 0.551, 13.309], [5.12, 5.643, 14.604], [8.89, 0.857, 20.154], [1.671, 2.607, 13.323], [10.358, 9.532, 16.351], [2.128, 2.354, 16.357], [3.613, 0.552, 18.174], [1.856, 6.635, 13.813], [9.801, 4.541, 15.922], [1.104, 4.61, 15.492], [1.735, 4.352, 13.372], [7.159, 1.046, 18.209], [10.448, 0.55, 17.925], [3.356, 7.558, 12.594], [5.081, 5.107, 16.595], [1.652, 0.842, 20.067], [8.46, 3.443, 16.92], [1.342, 8.332, 16.035]]}, "structure_after_r2SCAN": {"cell_angstrom": [10.5, 10.5, 29.0], "elements": "Si O Si Si Si O O O O Si O O Si O O O O O Si O O Si O O Si Si O Si O Si O O O O Si O O Si O Si O O O Si Si O Si Si Si O Si O O O Si O O O O O O O O Si O O O O O Si O O O Hf Hf Hf Hf Hf Hf O Hf O Hf O O O O O Hf Hf O O O O Hf O O O Hf O O O O O Hf O O O O Hf Hf Hf Hf O O O O O O O O Hf O Hf O O O Hf O O O O Hf O O O O Hf O Hf O O Hf O Ti Ti O O O Yb Ti O O Ti O O O Ti O Ti O O Yb O O O O", "tags": "11110110001110111110001100100110001001000111100100111100011001000011011112122121111121212221122221111212121121221211221111211221112211222222122211111111111111111111111", "positions_angstrom": [[8.741, 10.053, 10.906], [7.122, 9.989, 11.258], [5.825, 9.1, 10.846], [2.135, 7.025, 9.466], [8.864, 7.868, 6.364], [9.058, 3.503, 14.42], [1.116, 5.738, 9.739], [5.533, 2.681, 6.702], [7.373, 4.471, 6.062], [2.384, 2.802, 8.917], [1.944, 8.953, 13.648], [9.414, 4.036, 10.193], [4.415, 4.542, 11.743], [10.433, 10.126, 8.592], [4.584, 9.931, 10.266], [8.758, 0.86, 9.882], [8.882, 8.53, 10.249], [3.313, 1.72, 9.706], [7.868, 7.57, 9.406], [9.747, 3.645, 5.413], [7.304, 3.575, 8.506], [9.928, 2.061, 5.793], [2.846, 4.829, 11.914], [7.485, 8.943, 13.66], [4.35, 5.27, 8.822], [6.373, 3.944, 7.212], [9.778, 10.336, 12.073], [0.784, 9.171, 7.58], [3.167, 4.187, 8.702], [0.465, 4.442, 10.506], [7.329, 2.91, 12.465], [6.188, 0.344, 5.683], [8.029, 0.079, 7.528], [1.421, 7.861, 8.266], [7.741, 4.016, 13.601], [2.064, 2.247, 7.454], [4.922, 0.519, 8.035], [6.0, 2.035, 12.069], [10.311, 8.581, 6.443], [8.949, 4.845, 6.194], [3.718, 6.763, 8.901], [3.4, 4.257, 14.56], [5.23, 8.694, 12.352], [8.485, 4.592, 9.043], [4.684, 0.896, 9.593], [1.906, 10.106, 6.897], [2.13, 1.106, 6.32], [6.063, 9.666, 13.487], [5.07, 1.144, 6.535], [5.334, 5.141, 7.553], [5.232, 7.915, 15.59], [2.37, 7.768, 10.858], [5.83, 1.67, 10.479], [7.91, 5.982, 9.637], [7.746, 10.481, 5.922], [3.649, 1.097, 5.737], [9.071, 6.394, 5.689], [5.028, 4.884, 10.28], [4.772, 3.073, 12.311], [9.815, 1.931, 7.422], [0.899, 1.515, 5.322], [3.972, 7.007, 15.03], [9.45, 4.824, 7.751], [9.256, 0.728, 8.361], [8.181, 7.773, 7.849], [7.981, 8.925, 5.483], [0.373, 4.595, 12.114], [10.057, 7.932, 14.282], [8.751, 1.072, 5.205], [1.163, 7.751, 14.469], [6.335, 7.955, 9.85], [1.182, 3.093, 9.928], [8.755, 5.77, 15.841], [6.649, 8.401, 23.292], [1.573, 1.271, 18.109], [8.399, 5.816, 22.193], [4.897, 0.565, 22.19], [1.343, 6.695, 18.428], [4.897, 5.814, 22.194], [5.854, 0.75, 13.099], [6.747, 4.474, 19.668], [5.25, 9.369, 14.881], [6.616, 9.596, 19.602], [-0.206, -0.046, 15.227], [1.396, 9.696, 23.662], [4.91, 0.545, 20.012], [-0.348, 4.408, 21.714], [1.121, 5.524, 20.017], [-0.352, 8.403, 23.293], [1.397, 5.815, 22.198], [-0.356, 9.657, 21.709], [-0.289, 7.894, 18.097], [6.468, 4.019, 14.73], [3.146, 9.652, 21.706], [-0.352, 3.151, 23.295], [6.649, 1.678, 21.903], [1.395, 2.001, 23.718], [5.014, 5.545, 19.958], [4.577, 6.266, 18.136], [1.349, 8.248, 19.89], [6.332, 6.823, 15.023], [8.399, 7.252, 23.72], [8.098, 8.317, 19.225], [4.897, 9.693, 23.663], [8.459, 6.783, 17.806], [-0.351, 6.934, 21.903], [0.069, 2.578, 18.618], [8.396, 8.222, 16.31], [8.396, 9.694, 23.667], [3.199, 9.227, 19.644], [8.399, 0.566, 22.192], [3.148, 8.401, 23.291], [10.148, 9.331, 19.63], [1.398, 7.255, 23.721], [5.043, 8.438, 19.75], [3.117, 7.6, 18.405], [6.65, 9.651, 21.707], [3.147, 6.927, 21.905], [5.396, 7.869, 17.172], [5.857, 3.057, 18.544], [2.649, 5.312, 17.63], [2.747, 3.708, 16.402], [-0.353, 1.685, 21.9], [8.562, 1.537, 18.415], [10.013, 5.288, 17.904], [6.649, 6.928, 21.904], [8.395, 4.443, 23.664], [8.213, 7.189, 14.316], [8.474, 5.603, 20.03], [6.783, 5.643, 18.008], [4.898, 2.001, 23.717], [3.144, 4.4, 21.711], [10.052, 4.247, 19.658], [5.071, 1.997, 16.449], [6.645, 4.402, 21.709], [3.147, 1.678, 21.903], [4.896, 4.442, 23.667], [3.146, 3.15, 23.294], [8.399, 2.002, 23.72], [1.395, 0.567, 22.189], [3.177, 2.577, 18.382], [4.898, 7.252, 23.718], [6.648, 3.149, 23.292], [1.398, 4.444, 23.674], [6.208, 3.342, 16.639], [4.666, 1.458, 18.33], [8.294, 3.047, 19.695], [7.977, 5.554, 13.167], [4.989, 5.688, 12.803], [0.742, 0.368, 13.42], [4.929, 5.343, 14.649], [8.534, 0.283, 20.08], [1.512, 2.426, 13.344], [10.079, 9.072, 16.282], [1.801, 1.956, 16.317], [3.27, 0.03, 18.069], [1.692, 6.39, 13.81], [9.629, 4.186, 16.021], [0.917, 4.314, 15.545], [1.618, 4.189, 13.375], [6.8, 0.533, 18.156], [10.115, 0.01, 17.889], [3.237, 7.352, 12.63], [4.834, 4.729, 16.598], [1.329, 0.265, 19.985], [8.155, 2.969, 16.913], [1.194, 7.999, 16.107]]}, "run_times": ["melt and quench of 2 cells with the learned potential PET-MAD, 64 runs (167 atoms): 2,597 to 5,814 s each on 4 vCPUs (AMD EPYC, Intel Xeon).", "r²SCAN relaxation in VASP, 128 runs (167 atoms): 1,083 to 16,173 s each on 16 vCPUs (AMD EPYC, Intel Xeon).", "HSE06 single point in VASP, 4 runs (167 atoms): 1,856 to 2,210 s each on 16 vCPUs (AMD EPYC, Intel Xeon)."]}